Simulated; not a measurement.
{"formula": "Bi4Se3S3", "space_group": "Pmc2_1", "property": "electronic permittivity and Born charges", "method": {"name": "HSE06 perturbation theory, with the ions held, on the structure from r²SCAN+rVV10", "program": "dft", "known_error": "In our tests of HSE06 on 19 crystals without moments, the electronic permittivity was typically 2% from the measured one, and at worst 35% too low."}, "notes": ["Those differ slightly, which adds to the error of any difference between the runs, and can by itself fail a check.", "The indices and the reflectance, at normal incidence, hold well below the gap and above the vibrations, and the polarisability is by Clausius and Mossotti's relation. A single permittivity is a mean over directions, and the single index and the reflectance follow from the mean electronic permittivity. The principal indices are listed lowest first, and the birefringence is their spread.", "Tensors have x along a and y in the plane of a and b, and a Born tensor is that of the atom at its site's listed position, with a row for each direction of the field. An element's sites are numbered in the structure's order.", "The structure's stability wasn't tested in HSE06.", "The values leave out spin–orbit coupling.", "The remaining notes are on the crystal's structure and ground state.", "Without spin–orbit coupling, the gap in r²SCAN+rVV10 of a compound of Pb, Bi or Po can be far wider than the real one, as it is in PbTe and Bi₂Te₃.", "With spin–orbit coupling a gap in r²SCAN+rVV10 is usually too narrow, so it needn't be nearer the real one than the gap without."], "caution": "Some of these results are doubtful; see the notes after them.", "values": {"electronic_permittivity": 13.0, "refractive_index": 3.6, "principal_refractive_indices": [3.203, 3.757, 3.805], "birefringence": 0.602, "reflectance_below_the_gap": 0.319, "electronic_polarisability_Å3_per_formula_unit": 50.7, "electronic_permittivity_tensor": [[14.5, 0, 0], [0, 14.1, 0], [0, 0, 10.3]], "born_charges_e": [{"site": "Bi1", "mean": 5.69, "tensor": [[5.72, 0, 0], [0, 7.2, -1.6], [0, -0.66, 4.14]]}, {"site": "Bi2", "mean": 4.91, "tensor": [[6.86, 0, 0], [0, 4.52, -0.19], [0, -0.14, 3.34]]}, {"site": "Bi3", "mean": 4.81, "tensor": [[6.56, 0, 0], [0, 4.46, -0.3], [0, -0.41, 3.41]]}, {"site": "Bi4", "mean": 5.69, "tensor": [[6.15, 0, 0], [0, 7.74, -1.24], [0, -0.22, 3.18]]}, {"site": "Se1", "mean": -3.16, "tensor": [[-3.56, 0, 0], [0, -3.07, -1.13], [0, -0.26, -2.85]]}, {"site": "Se2", "mean": -3.46, "tensor": [[-4.06, 0, 0], [0, -4.22, 1.08], [0, 0.88, -2.1]]}, {"site": "Se3", "mean": -3.36, "tensor": [[-3.83, 0, 0], [0, -4.02, 0.87], [0, 0.77, -2.22]]}, {"site": "S1", "mean": -3.99, "tensor": [[-4.96, 0, 0], [0, -4.7, -0.51], [0, -0.23, -2.31]]}, {"site": "S2", "mean": -3.81, "tensor": [[-4.79, 0, 0], [0, -4.44, -0.24], [0, -0.35, -2.19]]}, {"site": "S3", "mean": -3.34, "tensor": [[-4.1, 0, 0], [0, -3.49, -1.28], [0, -0.16, -2.42]]}]}, "structure": {"cell": {"a": 4.062, "b": 11.312, "c": 11.572}, "sites": [["Bi", "2a", 0, 0.0877, 0], ["Bi", "2a", 0, 0.2911, 0.3265], ["Bi", "2b", 0.5, 0.2114, 0.6505], ["Bi", "2b", 0.5, 0.4215, 0.9702], ["Se", "2a", 0, 0.0469, 0.7099], ["Se", "2a", 0, 0.3846, 0.5433], ["Se", "2b", 0.5, 0.1177, 0.4337], ["S", "2a", 0, 0.3075, 0.8651], ["S", "2b", 0.5, 0.1991, 0.1063], ["S", "2b", 0.5, 0.4456, 0.2738]], "relaxed_in": "r²SCAN+rVV10", "starting_structure": "a calculated one from the Materials Project"}, "ground_state": {"method": "r²SCAN+rVV10", "program": "dft", "energy_above_hull_meV_per_atom": 11, "magnetic_order": "none"}, "notes_on_the_results": {"notes": ["The field's first k-mesh was too coarse, so HSE06's response is from a finer one.", "Light that passes straight through the layers has indices of 3.757 and 3.805, which differ by 0.048.", "Where the gap without exact exchange is narrow or closed, as it is here, HSE06's electronic permittivity can be far off. In our test on PbS, as HSE06 relaxed it, it was 24% too low."]}, "run_times": {"this_property": ["HSE06 single point (20 atoms, 20 k-points): 48 s on 16 vCPUs (AMD EPYC).", "HSE06 DFPT permittivity and Born charges with their ground state (20 atoms, 20 k-points): 33 min on 32 vCPUs (AMD EPYC).", "r²SCAN DFPT permittivity and Born charges with their ground state (20 atoms, 20 k-points): 4.3 min on 16 vCPUs (AMD EPYC).", "r²SCAN DFPT permittivity and Born charges with their ground state (20 atoms, 40 k-points, further k-points of its own for the field's response): 3.5 min on 16 vCPUs (AMD EPYC).", "HSE06 DFPT permittivity and Born charges with their ground state (20 atoms, 81 k-points, further k-points of its own for the field's response): 7.9 min on 32 vCPUs (AMD EPYC).", "Together these used 24 vCPU-hours."]}}